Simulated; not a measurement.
{"formula": "Mg3N2", "space_group": "Ia-3", "property": "point defect", "of": {"defect": "interstitial Li"}, "method": {"name": "r²SCAN supercell at one k-point, searched from several starting structures in PBEsol, corrected for its size, and set against HSE06's band edges", "program": "VASP 6.6.1, with our DFT code for the band edges and the permittivity, and pydefect 0.10.1 for the correction", "known_error": "This sort of defect wasn't checked systematically, but donors' levels deeper than 0.1 eV were 0.4 eV from measured ones on average, and anion vacancies' 0.6 eV; formation energies were 0.5 eV off for Schottky and Frenkel pairs, nearly all in halides, and a like calculation of neutral oxygen vacancies was 0.8 eV off."}, "notes": ["Charges from +1 to −1 were calculated, in a supercell of 80 atoms whose images lie 9.9 Å apart. There, at one mean-value k-point, away from Γ, VASP relaxed seven defect structures with PBEsol, and then, with r²SCAN, the best at each charge that the defect held. A relaxation stops, often at its first step in the second functional, once it is predicted to gain under 4 meV more in the first or 8 meV in the second, and that gain is counted. One that runs out of steps may have up to 50 meV left. The size correction (after Kumagai and Oba) uses a static permittivity of 9.7.", "Aligned by the mean electrostatic potential, HSE06's valence-band top lies 0.60 eV below r²SCAN's, and its conduction-band bottom 0.06 eV below r²SCAN's, whose gap is 2.21 eV with the supercell's settings. Unless it is said below, a deep level stays put while those edges move, so its depth changes by that edge's shift.", "Only its likeliest places were calculated, so a lower one may have been missed. Only the nearest neighbours are listed, so longer bonds may be left out. HSE06 often makes so wide a gap too narrow, by a few tenths of an eV or, in the widest, by over 2 eV, so levels may lie further from one edge or both than is given, and one just inside the true gap may be missed. The edges' error also passes into the formation energies of charged states, and of those with a shallow or localised carrier.", "The remaining notes are on the crystal's structure and ground state.", "The gap in r²SCAN is typically 20 to 30% too narrow, by our tests."], "values": {"host_band_gap_eV": 2.75, "stable_charges": [1, 0], "transition_levels": [{"charges": "+1/0", "above_valence_band_eV": 2.72, "below_conduction_band_eV": 0.03, "kind": "shallow donor"}], "formation_energy_with_fermi_level_at_valence_band_top_eV": {"+1": -1.83, "0": 0.89}, "formation_energy_with_fermi_level_in_mid_gap_eV": -0.45, "growth_for_these_energies": {"favours_the_defect": "most", "chemical_potentials_from_elements_at_0_K_eV": {"Li": -0.06}, "in_equilibrium_with": ["solid LiMg₂ from the Materials Project", "solid LiMgN from the Materials Project"]}}, "structure": {"cell": {"a": 9.932}, "sites": [["Mg", "48e", 0.0978, 0.139, 0.6323], ["N", "8a", 0, 0, 0], ["N", "24d", 0.2808, 0, 0.25]], "relaxed_in": "r²SCAN", "starting_structure": "a calculated one from the Materials Project"}, "ground_state": {"method": "r²SCAN", "program": "our DFT code", "energy_above_hull_meV_per_atom": 0, "magnetic_order": "none"}, "notes_on_the_results": {"notes": ["The level (+1/0) is shallow: no deeper state of its electron was found by a search that began in PBEsol, and a hydrogen-like model with a calculated band mass of 0.22 free-electron masses binds it by roughly 0.032 eV.", "At a charge of +1, it has 4 N at 2.14 to 2.28 Å and 6 Mg at 2.38 to 2.46 Å.", "From its element at 0 K, whatever else that would form, it costs 0.05 eV less.", "N₂ is taken as no richer than at 1000 K and 1 bar, and all else is at 0 K. With the Fermi level less than 1.83 eV above the valence-band top its energy is below zero, so it would form until it had pushed the Fermi level back."]}, "run_times": {"this_property": ["Our DFT code, r²SCAN single point (40 atoms, 3×3×3 k-mesh): 6 s on 4 vCPUs (Intel Xeon).", "Our DFT code, HSE06 single point with band energies (40 atoms, 3×3×3 k-mesh, bands at 1 k-point): 51 s on 16 vCPUs (AMD EPYC).", "Our DFT code, r²SCAN single point with band energies (40 atoms, 32 k-points, bands at 4 k-points): 11 s on 4 vCPUs (Intel Xeon).", "Our DFT code, r²SCAN DFPT Γ-point phonons, permittivity and Born charges with their ground state (40 atoms, 32 k-points, 32-point k-mesh for the density and further k-points of its own for the field's response): 98 s on 16 vCPUs (AMD EPYC).", "pydefect, finite-size charge corrections, 7 runs: 2 s each on 4 vCPUs, summing to 14 s.", "Its runs, timed or not, include those on the perfect crystal, and any on an element, but not those behind its hull of competing phases."]}}